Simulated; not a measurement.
{"material": "amorphous Ge₄₂As₇Te₂₉Se₂₂", "family": "selector and phase-change alloys", "design": {"base": "Ge", "second": "Se", "second_percent": 22, "third": "As", "third_percent": 7, "fourth": "Te", "fourth_percent": 29}, "nominal_atomic_percent": {"As": 7.0, "Ge": 42.0, "Se": 22.0, "Te": 29.0}, "method": "One cell of this glass, which learned potentials quenched from the melt and DFT then relaxed. One cell's values scatter about the glass's. The melts were cooled under a load, which was chosen to bring six trial glasses near their measured densities. So fast a quench leaves more disorder than a real glass has, and the composition may really crystallise or unmix. VASP then calculated the cells in r²SCAN+rVV10 at one k-point, without spin. A cell counts as relaxed if no force is over 0.15 eV/Å. A learned potential proposes how the ions follow a strain or a field, and directions in which it slides are pinned. That can leave one cell's modulus a fifth too high. The moduli are Voigt's averages, an upper bound. Neighbours are counted within 0.4 Å of the sum of their covalent radii but not across four-membered rings, and their means are over the atoms. The mean bond length averages each kind of bond's median. The formation energy is from the elements' crystals and molecules, whose runs had their own cutoff and k-meshes, with no correction. The electrons' responses are plain r²SCAN's. The spectrum is of independent electrons on a finer mesh, with the empty bands raised by HSE06's shift. Tauc's line is fitted where α is 100,000 to 400,000 per cm. The index is at 1550 nm, from that spectrum alone. The index leaves out the defects' absorption, below the Tauc gap or under 0.25 eV in r²SCAN. A nearly gapless cell's index can be a fifth from the others'.", "check_against_measurements": {"summary": "Against measurements on chalcogenide films and glasses, this method's mean error, and its root-mean-square error in a change, were: density 3% low and 4% (32 cases, and 1 with no value); Young's modulus 14% low and 20% (32 cases); index 7% high and 11% (18 cases); dielectric constant κ 4% high and 24% (8 cases, and 2 with no value); Tauc gap 22% low and 29% (27 cases). Over amorphous materials of all sorts, they were 1% high and 2% for 50 bond lengths, and 1% high and 13% for 53 coordination numbers. Between like materials the Tauc gap did no better than predicting no change. There were too few cases to judge dielectric constant κ. No formation energy or thermal conductivity was compared.", "properties": {"density": {"bar": "met", "least_change_taken_as_resolved": "10%"}, "Young's modulus": {"bar": "missed, with an error in a change of 20%, against a bar of 13% and 44% for predicting no change", "least_change_taken_as_resolved": "22%"}, "refractive index": {"bar": "missed, with an error in a change of 11%, against a bar of 3.5% and 22% for predicting no change", "least_change_taken_as_resolved": "13%"}, "mean bond length": {"bar": "missed, with an error in a change of 2.7% among films, against a bar of 2% and 22% for predicting no change", "least_change_taken_as_resolved": "4%"}, "mean coordination number": {"bar": "missed, with an error in a change of 13% (15% among films), against a bar of 10% and 69% for predicting no change", "least_change_taken_as_resolved": "17%"}}, "failed": {"Tauc gap, between like materials": "an error in a change of 29%, against a bar of 9% and 24% for predicting no change"}}, "atoms_in_the_cell": {"As": 8, "Ge": 42, "Se": 22, "Te": 29}, "density_g_per_cm3": 5.124, "youngs_modulus_gpa": 25.606, "mean_coordination": 2.891, "mean_bond_length_angstrom": 2.591, "formation_energy_ev_per_atom": -0.011, "bulk_modulus_gpa": 21.08, "shear_modulus_gpa": 9.867, "failures": [], "structure_from_the_learned_potential": {"cubic_cell_side_angstrom": 14.305, "positions_angstrom": {"As": [[7.31, 3.637, 2.35], [0.341, 13.024, 5.051], [2.971, 7.411, 13.527], [4.742, 13.056, 13.046], [9.366, 0.847, 0.573], [0.483, 13.963, 0.44], [8.324, 4.574, 0.295], [1.641, 13.027, 8.944]], "Ge": [[7.118, 14.068, 7.195], [0.903, 8.43, 12.457], [5.967, 5.492, 0.023], [12.274, 3.587, 8.89], [7.155, 11.13, 11.622], [0.573, 7.334, 4.985], [8.926, 8.878, 3.722], [0.329, 1.066, 5.96], [8.104, 0.191, 10.379], [11.244, 6.085, 6.059], [10.22, 11.743, 9.651], [4.06, 14.134, 0.91], [9.344, 3.455, 8.752], [4.231, 6.283, 4.074], [11.519, 14.167, 13.923], [6.064, 10.773, 8.23], [12.126, 11.405, 13.726], [7.085, 13.319, 3.044], [9.861, 11.093, 0.666], [1.414, 1.015, 8.181], [1.985, 6.662, 1.377], [11.64, 8.833, 2.978], [8.27, 2.477, 13.412], [3.433, 10.971, 12.816], [3.973, 6.728, 10.862], [3.114, 1.798, 14.093], [14.004, 0.748, 11.618], [4.764, 3.51, 13.245], [12.79, 7.442, 9.354], [9.876, 5.78, 11.629], [13.358, 7.723, 14.07], [7.057, 5.195, 5.964], [12.274, 9.853, 5.265], [10.102, 8.208, 12.496], [3.056, 3.509, 5.967], [1.866, 10.048, 9.331], [5.945, 11.728, 4.616], [13.608, 11.956, 9.118], [9.118, 1.971, 2.752], [6.969, 5.588, 9.674], [2.173, 12.299, 6.654], [10.965, 3.635, 5.288]], "Se": [[14.026, 8.878, 6.605], [1.011, 7.656, 10.118], [8.893, 0.069, 4.179], [9.314, 6.016, 9.115], [9.958, 11.112, 3.062], [9.182, 12.67, 11.758], [5.144, 3.859, 4.804], [6.217, 1.584, 12.719], [11.722, 9.852, 11.809], [0.902, 2.045, 0.689], [12.409, 13.813, 10.234], [13.187, 5.55, 7.618], [14.246, 5.722, 0.71], [11.082, 7.193, 0.195], [3.156, 4.875, 2.334], [7.631, 11.775, 6.309], [5.6, 0.785, 2.472], [11.245, 2.929, 2.998], [6.95, 3.244, 9.555], [1.433, 2.551, 4.47], [1.024, 10.85, 12.529], [9.4, 13.961, 8.334]], "Te": [[10.038, 2.293, 11.474], [5.787, 13.21, 9.488], [0.413, 2.78, 9.838], [4.194, 13.568, 5.55], [5.19, 6.806, 8.309], [2.095, 8.556, 3.227], [6.499, 6.776, 11.993], [8.243, 9.715, 9.608], [8.548, 2.915, 6.179], [12.173, 1.666, 6.703], [10.001, 9.044, 6.282], [12.701, 13.847, 2.015], [12.824, 6.225, 3.864], [4.234, 9.362, 0.37], [8.143, 9.381, 13.899], [12.534, 5.597, 11.316], [3.55, 4.038, 11.067], [6.153, 9.293, 3.833], [4.25, 9.857, 10.604], [3.142, 9.884, 6.844], [12.318, 2.41, 13.178], [12.451, 12.329, 6.345], [8.216, 5.78, 3.556], [7.897, 12.977, 0.506], [2.202, 12.853, 2.131], [2.867, 0.261, 11.956], [13.542, 9.92, 1.326], [3.817, 1.884, 7.834], [2.462, 6.098, 6.407]]}}, "structure_relaxed_by_dft": {"cubic_cell_side_angstrom": 14.334, "positions_angstrom": {"As": [[7.278, 3.56, 2.294], [0.337, 12.96, 5.033], [3.042, 7.427, 13.55], [4.75, 13.116, 13.032], [9.362, 0.864, 0.409], [0.401, 13.932, 0.534], [8.301, 4.6, 0.302], [1.676, 13.035, 8.953]], "Ge": [[7.018, 0.036, 7.22], [0.932, 8.458, 12.485], [5.968, 5.557, 0.055], [12.196, 3.67, 8.852], [7.248, 11.013, 11.796], [0.582, 7.354, 4.958], [8.837, 8.854, 3.759], [0.388, 1.004, 5.901], [8.03, 0.153, 10.595], [11.125, 6.175, 6.023], [10.481, 11.194, 9.968], [4.048, 14.105, 0.917], [9.223, 2.798, 8.614], [4.283, 6.243, 4.107], [11.577, 14.268, 13.844], [6.319, 10.851, 8.204], [12.118, 11.493, 13.829], [7.202, 13.35, 3.029], [9.838, 11.116, 0.696], [1.41, 0.999, 8.154], [2.031, 6.677, 1.37], [11.647, 8.833, 2.975], [8.227, 2.552, 13.315], [3.511, 10.998, 12.776], [3.995, 6.741, 10.834], [3.022, 1.773, 14.216], [14.115, 1.084, 11.542], [4.666, 3.56, 13.444], [12.737, 7.516, 9.325], [9.92, 5.55, 11.529], [13.427, 7.755, 14.098], [7.144, 5.156, 6.042], [12.276, 9.881, 5.281], [10.092, 8.077, 12.44], [3.109, 3.473, 6.025], [1.867, 10.094, 9.361], [6.169, 11.833, 4.766], [13.65, 12.076, 9.228], [9.184, 1.983, 2.614], [7.106, 5.384, 9.582], [2.221, 12.262, 6.641], [10.995, 3.667, 5.175]], "Se": [[14.117, 8.961, 6.55], [0.935, 7.737, 10.134], [9.117, 0.046, 4.006], [9.406, 5.861, 9.097], [9.813, 11.103, 3.101], [9.293, 12.572, 11.738], [5.196, 3.881, 4.864], [6.133, 1.762, 12.603], [11.721, 9.862, 11.824], [0.824, 1.994, 0.855], [12.518, 14.003, 10.348], [13.104, 5.656, 7.563], [14.307, 5.748, 0.694], [11.167, 7.163, 0.138], [3.161, 4.865, 2.362], [7.88, 12.112, 6.439], [5.638, 0.746, 2.437], [11.25, 3.085, 2.814], [6.827, 3.054, 9.318], [1.629, 2.429, 4.436], [1.087, 10.874, 12.494], [9.274, 0.21, 8.445]], "Te": [[10.145, 2.448, 11.477], [5.794, 13.247, 9.492], [0.382, 2.964, 9.604], [4.27, 13.547, 5.513], [5.259, 6.636, 8.289], [2.085, 8.61, 3.21], [6.498, 6.55, 11.92], [8.266, 9.509, 9.762], [8.547, 2.829, 5.966], [12.274, 1.724, 6.618], [9.934, 9.137, 6.297], [12.552, 13.771, 2.013], [12.815, 6.33, 3.829], [4.166, 9.458, 0.415], [8.217, 9.311, 13.955], [12.591, 5.615, 11.269], [3.087, 4.249, 11.536], [6.13, 9.347, 4.189], [4.304, 9.891, 10.549], [3.22, 9.852, 6.94], [12.416, 2.535, 13.321], [12.525, 12.343, 6.43], [8.06, 5.758, 3.516], [7.902, 13.022, 0.439], [2.156, 12.832, 2.174], [2.606, 0.14, 12.138], [13.58, 9.925, 1.334], [3.8, 1.98, 8.012], [2.442, 6.075, 6.376]]}}, "run_times": ["melt and quench on a learned NEP in LAMMPS, and an anneal on PET-MAD-S 1.6, 6 runs (99 to 101 atoms): 989 to 1,015 s each on 4 vCPUs (AMD EPYC).", "r²SCAN+rVV10 relaxation in VASP, 6 runs (99 to 101 atoms): 392 to 2,723 s each on 16 vCPUs (AMD EPYC, Intel Xeon).", "r²SCAN response to a field in VASP, 3 runs (99 to 101 atoms): 1,666 to 3,200 s each on 16 vCPUs (AMD EPYC).", "r²SCAN+rVV10 force constants in VASP, 3 runs (99 to 101 atoms): 508 to 692 s each on 16 vCPUs (AMD EPYC, Intel Xeon).", "r²SCAN+rVV10 elastic constants in VASP, 6 runs (99 to 101 atoms): 604 to 1,466 s each on 16 vCPUs (AMD EPYC, Intel Xeon).", "HSE06 levels in VASP, 4 runs (99 to 101 atoms): 197 to 312 s each on 16 vCPUs (AMD EPYC, Intel Xeon).", "r²SCAN optical spectrum in VASP, 4 runs (99 to 101 atoms): 341 to 815 s each on 16 vCPUs (AMD EPYC, Intel Xeon).", "r²SCAN response to a field in VASP, with no result: 125 s on 16 vCPUs (AMD EPYC)."]}